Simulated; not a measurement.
{"material": "amorphous SiO₂/largely crystalline HfO₂ with an oxide layer of 75% Sr and 25% Lu", "family": "dipole layers between amorphous silica and largely crystalline hafnia", "design": {"dopant": "Sr", "codopant": "Lu", "share": 25}, "added_cations_1e14_per_cm2": {"Lu": 1.81, "Sr": 5.44}, "method": "Learned potentials made this structure. NEP89 quenched the two films, and PET-MAD relaxed them, and then, with every mass set to 25 u, melted the middle of the stack at 5000 K, held it at 3200 K for 4.5 ps, cooled it to 1400 K in 9 ps and then to 100 K, and relaxed it. r²SCAN at 500 eV (PAW, Γ point, dipole correction) then relaxed it for up to 12 steps, towards 0.12 eV/Å. Atoms tagged 0 stayed where the potentials put them, and those tagged 2 moved as one body. The undoped stacks' and crystalline oxides' values were calculated beforehand in the DFT code, with the same PAW files. A threshold shift is the vacuum step of a blank, which is the same stack with a layer of HfO₂, less this stack's.", "check_against_measurements": "This method missed its check: for six elements, differences between mean shifts were 0.32 V off, where 0.25 was allowed and predicting no change gives 0.44. That supports a large change's direction, and not its size. The other quantities are unchecked. No measured shift was compared for Lu. Measured with Sr alone, in other stacks: the most negative of five caps of unknown dose (Kirsch et al., Applied Physics Letters, 2008), whose shifts were 0.25 to 0.6 V in size (Sivasubramani et al., VLSI Symposium 2007).", "limits": "There is no silicon channel, gate metal or fixed charge, and the layer was put at the interface by hand. The potentials have no explicit long-range electrostatics. PET-MAD's energies favour large dipoles more than r²SCAN's do, so it probably exaggerates differences between layers. The slab's free faces can set its gap. The melt's height is fixed by an assumed volume for each oxide, which the added thickness mostly repeats.", "note": "This is one small glass. Its step scatters from glass to glass by 0.6 to 1.2 V, depending on the layer, so only the mean of many is a prediction. A state's shares are as the DFT code divides it among the atoms, and another division would give other shares.", "zero_of_the_shifts": "The blank only adds HfO₂ to HfO₂, which should shift nothing, yet its vacuum step lies 0.26 ± 0.05 V from that of the stack with no layer, for an unknown cause. So the zero of these shifts is unsure by about that much, and those from the blank were mostly more negative than the measured ones.", "threshold_shift_of_all_cells_V": {"mean": -1.041, "standard_error": 0.085, "cells": 128, "mean_from_the_stack_with_no_layer": -0.776}, "r2SCAN": {"vacuum_step_hafnia_less_silica_eV": -1.565, "slab_gap_eV": 3.233, "highest_filled_state_shares": {"Si": 0.03, "O": 0.95, "Hf": 0.0, "Sr": 0.02, "Lu": 0.0}, "lowest_empty_state_shares": {"Si": 0.0, "O": 0.47, "Hf": 0.53, "Sr": 0.0, "Lu": 0.0}, "threshold_shift_V": 0.025, "largest_force_left_eV_per_angstrom": 0.071, "dopants": {"Lu": {"effective_coordination_number": 4.32, "oxygen_bond_angstrom": 2.121, "share_of_its_oxygens_on_Si": 0.67, "share_of_its_oxygens_on_Hf": 0.33}, "Sr": {"effective_coordination_number": 5.49, "oxygen_bond_angstrom": 2.558, "share_of_its_oxygens_on_Si": 0.6, "share_of_its_oxygens_on_Hf": 0.67}}, "Si_O_Si_bridges": 39, "oxygens_on_one_Si": 19, "O_O_bonds": 0}, "structure_from_the_learned_potentials": {"cell_angstrom": [10.5, 10.5, 30.0], "elements": "Si O Si O O O O Si Si Si O Si Si O O O O O Si O O O Si Si O O Si O O Si Si O Si O O O O O Si O O Si O O O O O Si Si O O O O Si Si O O O O O O Si Si O O O O Si O Si O O O Hf Hf O Hf Hf O Hf Hf O O O O O O O O O Hf Hf Hf O O O O O O O Hf Hf Hf Hf O O O O Hf O O O Hf O O Hf O O O O O Hf O O O O O Hf O O O O Hf O Hf Hf Hf Hf O O O O O Hf Sr Sr O Lu Sr O O Sr O O O Lu O O Sr O Sr", "tags": "11111001000011011001110101010110000100111000010100101100000111001011101122211121121121111122211112121112121211111212221211212212111211111211122111111111111111111", "positions_angstrom": [[7.235, 6.619, 10.27], [8.002, 0.926, 17.696], [1.081, 3.749, 10.775], [3.498, 6.689, 12.772], [7.005, 0.639, 9.685], [4.228, 0.771, 6.322], [3.615, 0.023, 8.677], [10.38, 6.568, 10.442], [8.544, 1.323, 6.438], [1.654, 8.799, 6.942], [7.317, 7.693, 6.42], [6.32, 3.353, 6.474], [6.645, 3.876, 11.835], [8.804, 6.958, 10.74], [10.498, 6.438, 8.864], [7.04, 3.067, 10.486], [7.254, 3.389, 13.215], [3.289, 8.769, 6.773], [4.272, 9.977, 7.292], [3.225, 7.526, 15.402], [0.41, 0.414, 12.64], [9.65, 7.644, 15.589], [1.027, 1.058, 6.154], [6.227, 2.082, 9.488], [3.034, 5.487, 8.339], [2.564, 3.454, 11.437], [7.544, 6.204, 7.062], [6.096, 7.662, 10.65], [8.376, 9.32, 8.302], [3.954, 2.555, 11.47], [0.296, 1.039, 11.209], [3.107, 3.1, 7.448], [0.102, 6.146, 7.284], [7.594, 2.522, 5.89], [7.888, 10.376, 6.022], [8.72, 8.838, 13.523], [9.104, 5.886, 6.755], [1.35, 9.315, 8.484], [8.673, 8.908, 15.153], [9.625, 0.175, 10.389], [0.828, 7.721, 10.993], [2.081, 4.222, 7.984], [1.308, 1.248, 7.759], [0.946, 4.78, 6.976], [2.177, 1.953, 5.375], [0.411, 5.172, 11.169], [8.712, 1.345, 8.083], [4.306, 0.239, 13.547], [7.343, 9.203, 7.022], [6.665, 4.953, 6.482], [4.69, 2.09, 10.096], [1.139, 9.95, 5.895], [3.697, 1.249, 12.387], [3.067, 7.882, 13.793], [8.544, 0.18, 9.206], [5.803, 9.532, 7.414], [6.145, 2.661, 7.953], [0.892, 7.412, 6.634], [7.179, 6.339, 8.641], [0.034, 2.631, 11.326], [1.222, 3.579, 9.209], [9.262, 1.138, 16.668], [2.012, 0.276, 8.87], [4.918, 3.121, 5.637], [1.572, 8.477, 13.799], [10.025, 1.533, 5.793], [1.665, 0.78, 10.34], [9.451, 6.601, 16.826], [6.928, 5.41, 11.382], [3.613, 2.255, 6.148], [4.144, 9.091, 13.232], [5.867, 0.561, 13.709], [2.039, 9.632, 22.776], [9.045, 7.961, 23.906], [0.306, 5.524, 22.298], [0.287, 6.286, 20.387], [9.055, 2.658, 21.76], [6.037, 5.589, 16.662], [9.054, 4.535, 22.803], [3.975, 4.362, 18.877], [5.428, 7.656, 19.847], [7.295, 6.716, 24.034], [5.592, 1.757, 19.733], [0.264, 1.133, 21.579], [5.543, 1.568, 23.48], [3.597, 2.483, 18.205], [5.795, 9.668, 19.295], [2.013, 7.42, 17.941], [1.823, 1.464, 19.718], [3.78, 6.174, 20.202], [3.786, 0.233, 23.313], [7.287, 0.232, 23.324], [5.542, 7.969, 23.899], [9.037, 1.857, 19.85], [3.78, 3.647, 21.015], [0.179, 0.562, 17.783], [3.548, 8.906, 20.065], [3.797, 9.155, 24.616], [8.602, 1.827, 15.277], [9.045, 1.565, 23.496], [10.448, 0.267, 19.738], [1.325, 2.564, 17.933], [3.929, 0.421, 19.417], [3.806, 5.527, 22.296], [5.484, 7.231, 17.976], [2.044, 1.569, 23.478], [7.32, 6.778, 20.292], [2.034, 7.062, 22.099], [6.644, 2.223, 14.908], [3.777, 1.142, 21.49], [9.919, 2.712, 17.13], [3.34, 0.007, 17.603], [2.018, 2.575, 21.683], [5.556, 4.541, 22.793], [8.652, 9.638, 19.921], [0.284, 0.231, 23.323], [5.536, 7.061, 22.094], [3.795, 6.714, 24.037], [3.984, 5.069, 16.919], [0.291, 9.151, 24.624], [3.409, 0.265, 14.91], [7.269, 0.563, 19.473], [7.285, 9.154, 24.625], [8.034, 5.863, 16.948], [2.054, 4.539, 22.795], [0.296, 6.71, 24.043], [7.321, 3.689, 21.179], [7.31, 5.525, 22.296], [0.314, 3.607, 21.242], [4.556, 2.927, 14.738], [1.833, 2.273, 16.1], [5.544, 9.634, 22.764], [3.864, 1.783, 16.221], [0.58, 8.921, 20.183], [2.15, 5.873, 16.572], [9.21, 7.654, 20.08], [5.585, 2.596, 21.666], [2.041, 7.964, 23.905], [1.878, 4.478, 18.284], [9.593, 7.458, 18.183], [7.263, 1.148, 21.541], [9.048, 7.058, 22.098], [9.039, 9.628, 22.779], [2.022, 7.529, 19.914], [3.569, 6.951, 10.153], [0.007, 3.56, 14.821], [5.705, 1.104, 16.371], [0.039, 8.895, 12.551], [5.138, 9.167, 16.504], [7.168, 8.642, 15.552], [4.96, 3.753, 12.052], [1.479, 9.431, 16.242], [0.104, 5.505, 16.53], [5.621, 6.06, 14.775], [6.674, 3.737, 16.238], [4.038, 4.88, 13.993], [2.099, 4.948, 14.796], [9.528, 10.139, 15.852], [8.026, 3.723, 18.337], [5.853, 4.65, 18.695], [6.405, 7.878, 13.189]]}, "structure_after_r2SCAN": {"cell_angstrom": [10.5, 10.5, 30.0], "elements": "Si O Si O O O O Si Si Si O Si Si O O O O O Si O O O Si Si O O Si O O Si Si O Si O O O O O Si O O Si O O O O O Si Si O O O O Si Si O O O O O O Si Si O O O O Si O Si O O O Hf Hf O Hf Hf O Hf Hf O O O O O O O O O Hf Hf Hf O O O O O O O Hf Hf Hf Hf O O O O Hf O O O Hf O O Hf O O O O O Hf O O O O O Hf O O O O Hf O Hf Hf Hf Hf O O O O O Hf Sr Sr O Lu Sr O O Sr O O O Lu O O Sr O Sr", "tags": "11111001000011011001110101010110000100111000010100101100000111001011101122211121121121111122211112121112121211111212221211212212111211111211122111111111111111111", "positions_angstrom": [[7.26, 6.664, 10.254], [8.077, 1.053, 17.601], [1.08, 3.76, 10.755], [3.55, 6.754, 12.684], [7.009, 0.642, 9.692], [4.228, 0.771, 6.322], [3.615, 0.023, 8.677], [10.401, 6.577, 10.436], [8.544, 1.323, 6.438], [1.654, 8.799, 6.942], [7.317, 7.693, 6.42], [6.32, 3.353, 6.474], [6.658, 3.917, 11.78], [8.831, 6.986, 10.746], [10.498, 6.438, 8.864], [7.058, 3.084, 10.452], [7.281, 3.456, 13.158], [3.289, 8.769, 6.773], [4.272, 9.977, 7.292], [3.298, 7.602, 15.308], [0.434, 0.439, 12.632], [9.745, 7.768, 15.517], [1.027, 1.058, 6.154], [6.235, 2.084, 9.48], [3.034, 5.487, 8.339], [2.57, 3.479, 11.402], [7.544, 6.204, 7.062], [6.15, 7.735, 10.624], [8.376, 9.32, 8.302], [3.964, 2.59, 11.427], [0.301, 1.06, 11.204], [3.107, 3.1, 7.448], [0.102, 6.146, 7.284], [7.594, 2.522, 5.89], [7.888, 10.376, 6.022], [8.74, 8.946, 13.476], [9.104, 5.886, 6.755], [1.35, 9.315, 8.484], [8.728, 9.012, 15.104], [9.634, 0.184, 10.385], [0.892, 7.705, 10.962], [2.081, 4.222, 7.984], [1.308, 1.248, 7.759], [0.946, 4.78, 6.976], [2.177, 1.953, 5.375], [0.403, 5.175, 11.164], [8.712, 1.345, 8.083], [4.369, 0.295, 13.481], [7.343, 9.203, 7.022], [6.665, 4.953, 6.482], [4.695, 2.104, 10.065], [1.139, 9.95, 5.895], [3.709, 1.296, 12.351], [3.133, 7.953, 13.701], [8.544, 0.18, 9.206], [5.803, 9.532, 7.414], [6.145, 2.661, 7.953], [0.892, 7.412, 6.634], [7.179, 6.339, 8.641], [0.033, 2.648, 11.311], [1.209, 3.572, 9.192], [9.344, 1.252, 16.58], [2.012, 0.276, 8.87], [4.918, 3.121, 5.637], [1.644, 8.553, 13.701], [10.025, 1.533, 5.793], [1.669, 0.794, 10.335], [9.526, 6.688, 16.719], [6.922, 5.449, 11.334], [3.613, 2.255, 6.148], [4.215, 9.154, 13.158], [5.926, 0.639, 13.619], [2.116, 9.719, 22.674], [9.122, 8.048, 23.805], [0.383, 5.611, 22.196], [0.37, 6.383, 20.294], [9.131, 2.742, 21.664], [6.12, 5.664, 16.549], [9.131, 4.622, 22.702], [4.062, 4.448, 18.788], [5.51, 7.734, 19.747], [7.372, 6.803, 23.933], [5.672, 1.844, 19.64], [0.332, 1.215, 21.483], [5.62, 1.655, 23.379], [3.675, 2.569, 18.117], [5.873, 9.743, 19.2], [2.072, 7.542, 17.84], [1.879, 1.577, 19.628], [3.855, 6.263, 20.106], [3.863, 0.32, 23.212], [7.364, 0.319, 23.223], [5.619, 8.056, 23.798], [9.114, 1.952, 19.754], [3.858, 3.734, 20.925], [0.247, 0.671, 17.684], [3.622, 8.993, 19.982], [3.874, 9.242, 24.515], [8.687, 1.939, 15.19], [9.122, 1.652, 23.395], [10.526, 0.368, 19.637], [1.406, 2.667, 17.843], [4.015, 0.488, 19.334], [3.882, 5.614, 22.195], [5.562, 7.295, 17.888], [2.121, 1.656, 23.377], [7.403, 6.865, 20.207], [2.111, 7.149, 21.998], [6.711, 2.287, 14.843], [3.842, 1.225, 21.39], [10.007, 2.826, 17.036], [3.391, 0.088, 17.537], [2.094, 2.661, 21.585], [5.633, 4.628, 22.692], [8.732, 9.739, 19.814], [0.361, 0.318, 23.222], [5.613, 7.148, 21.992], [3.872, 6.801, 23.936], [4.067, 5.161, 16.837], [0.368, 9.238, 24.523], [3.494, 0.324, 14.854], [7.343, 0.653, 19.365], [7.362, 9.24, 24.523], [8.121, 5.925, 16.761], [2.132, 4.626, 22.693], [0.373, 6.797, 23.942], [7.397, 3.774, 21.086], [7.387, 5.612, 22.194], [0.388, 3.695, 21.152], [4.627, 3.003, 14.674], [1.908, 2.343, 16.012], [5.621, 9.72, 22.663], [3.936, 1.862, 16.15], [0.658, 9.019, 20.071], [2.246, 5.985, 16.483], [9.291, 7.766, 19.998], [5.664, 2.681, 21.563], [2.118, 8.051, 23.803], [1.966, 4.575, 18.187], [9.6, 7.5, 18.107], [7.345, 1.226, 21.439], [9.125, 7.144, 21.997], [9.116, 9.715, 22.677], [2.102, 7.618, 19.812], [3.604, 6.989, 10.114], [0.095, 3.672, 14.749], [5.77, 1.159, 16.288], [0.059, 8.914, 12.48], [5.181, 9.232, 16.432], [7.236, 8.721, 15.531], [4.975, 3.793, 11.989], [1.549, 9.55, 16.127], [0.202, 5.616, 16.45], [5.699, 6.121, 14.67], [6.722, 3.792, 16.186], [4.106, 4.946, 13.899], [2.179, 5.039, 14.723], [9.582, 10.25, 15.774], [8.107, 3.812, 18.241], [5.934, 4.738, 18.625], [6.478, 7.972, 13.118]]}, "run_times": ["melt and quench of 2 cells with the learned potential PET-MAD, 64 runs (161 atoms): 2,335 to 5,266 s each on 4 vCPUs (AMD EPYC, Intel Xeon).", "r²SCAN relaxation, 128 runs (161 atoms): 110 to 1,275 s each on 16 vCPUs (AMD EPYC, Intel Xeon).", "HSE06 single point, 4 runs (161 atoms): 382 to 676 s each on 16 vCPUs (AMD EPYC)."]}